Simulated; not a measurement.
{"formula": "K3La2InS6", "space_group": "C2/m", "property": "relaxed structure and formation energy", "method": {"name": "r²SCAN+rVV10", "program": "dft"}, "notes": ["A learned potential took the relaxation's first steps, and DFT finished it. No distortion of lower symmetry was looked for, except any that an order of spins or orbitals brings, so the crystal may be unstable against one.", "The hull is built from a list of measured and predicted phases of these elements, in the same method. Most of those were relaxed by a learned potential and then loosely by DFT, which in a few left the potential's cell as it was.", "A label such as K1 counts that element's sites, in the structure's order.", "The formation energy is relative to bcc K, double hcp La, fcc In and orthorhombic S₈.", "Our list of phases has no other structure of this formula, so none was compared.", "The gap in r²SCAN+rVV10 is typically 20 to 30% too narrow, by our tests."], "values": {"formation_energy_eV_per_atom": -1.809, "energy_above_hull_meV_per_atom": 48, "cohesive_energy_eV_per_atom": 4.5, "band_gap_eV": 2.39, "gap_is_direct": false, "least_direct_gap_eV": 2.52, "density_g_per_cm3": 3.59, "volume_Å3_per_atom": 27.08, "magnetic_order": "none", "dimensions_of_bonding": 3, "is_polar": false, "nearest_neighbours_Å": {"In–S": 2.71, "La–S": 2.89, "K–S": 3.15}, "neighbours": {"K1": "6 S (4 at 3.15 and 2 at 3.31 Å) [KS₆ octahedron, angles 76 to 104°]", "K2": "6 S (2 at 3.15, 2 at 3.16 and 2 at 3.29 Å) [KS₆ octahedron, angles 76 to 101°]", "La": "6 S at 2.89 Å [LaS₆ octahedron, angles 82 to 95°]", "In": "6 S (2 at 2.71 and 4 at 2.72 Å) [InS₆ octahedron]", "S1": "1 In at 2.71 Å, 2 La at 2.89 Å and 3 K (2 at 3.16 and 1 at 3.31 Å)", "S2": "1 In at 2.72 Å, 2 La at 2.89 Å and 3 K (2 at 3.15 and 1 at 3.29 Å)"}, "lowest_mixture_of_other_formulas": [{"formula": "KLaS2", "space_group": "R-3m", "share_of_atoms": 0.667, "formation_energy_eV_per_atom": -2.205, "structure_is_from": "the Materials Project"}, {"formula": "KInS2", "space_group": "C2/c", "share_of_atoms": 0.333, "formation_energy_eV_per_atom": -1.162, "structure_is_from": "the Materials Project"}], "energy_above_that_mixture_meV_per_atom": 48}, "structure": {"cell": {"a": 7.163, "b": 12.418, "c": 7.691, "beta": 108.17}, "sites": [["K", "2a", 0, 0, 0], ["K", "4g", 0, 0.332, 0], ["La", "4h", 0, 0.1666, 0.5], ["In", "2d", 0, 0.5, 0.5], ["S", "4i", 0.2561, 0, 0.7078], ["S", "8j", 0.2266, 0.3429, 0.7086]], "relaxed_in": "r²SCAN+rVV10", "before_relaxation": {"source": "a calculated one from the Alexandria database", "space_group": "C2/m", "cell": {"a": 7.223, "b": 12.518, "c": 7.802, "beta": 108.01}, "sites": [["K", "2a", 0, 0, 0], ["K", "4g", 0, 0.3335, 0], ["La", "4h", 0, 0.1667, 0.5], ["In", "2d", 0, 0.5, 0.5], ["S", "4i", 0.2526, 0, 0.7044], ["S", "8j", 0.227, 0.3416, 0.7059]]}}, "notes_on_the_results": {"notes": ["Through its 6 S, La shares edges with 3 La and 3 In. Through its 6 S, In shares edges with 6 La. That count leaves out K.", "No moments survive from a start with parallel spins.", "The band gap is indirect, from Γ to a point near k = (0.33, 1, −0.4). The least direct gap lies at Γ. Here k is in the reciprocal axes of the conventional cell."], "on_the_method": {"known_error": "On compounds with a large volume per atom in our tests, it missed measured formation enthalpies by 0.06 eV per atom and volumes by 1.7% on average. Its competing phases and elements may have used any of our builds. Put on one zero, their energies agreed within 0.13 meV per atom in nine of ten, but about one magnetic run in fifty ended in another state."}}, "run_times": {"relaxation_and_ground_state": ["The learned potential PET-MAD, first guess at the structure, which DFT may not use (12 atoms): 12 s on 4 vCPUs (Intel Xeon).", "r²SCAN+rVV10 single point (12 atoms, 30 k-points, spin-polarised): 23 s on 4 vCPUs (Intel Xeon).", "r²SCAN+rVV10 single point (12 atoms, 120 k-points): 8 s on 16 vCPUs (Intel Xeon).", "r²SCAN+rVV10 relaxation (12 atoms, 30 k-points, 4 steps): 7 s on 16 vCPUs (Intel Xeon).", "r²SCAN+rVV10 single point with band energies (12 atoms, 30 k-points, bands at 77 k-points): 10 s on 16 vCPUs (Intel Xeon).", "r²SCAN+rVV10 single point with band energies (12 atoms, 30 k-points, bands at 15 k-points): 17 s on 4 vCPUs (Intel Xeon).", "Together these used 10 vCPU-minutes."]}}